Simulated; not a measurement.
{"material": "amorphous SiO₂/largely crystalline HfO₂ with an oxide layer of 50% Dy and 50% Sr", "family": "dipole layers between amorphous silica and largely crystalline hafnia", "design": {"dopant": "Dy", "codopant": "Sr", "share": 50}, "added_cations_1e14_per_cm2": {"Dy": 3.63, "Sr": 3.63}, "method": "Learned potentials made this structure. NEP89 quenched the two films, and PET-MAD relaxed them, and then, with every mass set to 25 u, melted the middle of the stack at 5000 K, held it at 3200 K for 4.5 ps, cooled it to 1400 K in 9 ps and then to 100 K, and relaxed it. r²SCAN in our DFT code at 500 eV (PAW, Γ point, dipole correction) then relaxed it for up to 12 steps, towards 0.12 eV/Å. Atoms tagged 0 stayed where the potentials put them, and those tagged 2 moved as one body. The undoped stacks' and crystalline oxides' values were calculated beforehand in our DFT code, with the same PAW files. A threshold shift is the vacuum step of a blank, which is the same stack with a layer of HfO₂, less this stack's. The learned potential is poor for open 4f shells, so it melted Y in place of Dy, and only the DFT relaxation tells the two apart. There Dy is trivalent, with its 4f electrons held in the core, so their levels are left out of the gap.", "check_against_measurements": "This method missed its check: for six elements, differences between mean shifts were 0.32 V off, where 0.25 was allowed and predicting no change gives 0.44. That supports a large change's direction, and not its size. The other quantities are unchecked. Measured with Dy alone, in other stacks: about −0.25 V from a 1 nm cap, of which an unknown share reached the interface (Van Elshocht et al., Journal of Vacuum Science and Technology B 27, 209, 2009). Measured with Sr alone, in other stacks: the most negative of five caps of unknown dose (Kirsch et al., Applied Physics Letters, 2008), whose shifts were 0.25 to 0.6 V in size (Sivasubramani et al., VLSI Symposium 2007).", "limits": "There is no silicon channel, gate metal or fixed charge, and the layer was put at the interface by hand. The potentials have no explicit long-range electrostatics. PET-MAD's energies favour large dipoles more than r²SCAN's do, so it probably exaggerates differences between layers. The slab's free faces can set its gap. The melt's height is fixed by an assumed volume for each oxide, which the added thickness mostly repeats.", "note": "This is one small glass. Its step scatters from glass to glass by 0.6 to 1.2 V, depending on the layer, so only the mean of many is a prediction. A state's shares are as our DFT code divides it among the atoms, and another division would give other shares.", "caution": "Some of these results are doubtful; see the notes after them.", "zero_of_the_shifts": "The blank only adds HfO₂ to HfO₂, which should shift nothing, yet its vacuum step lies 0.26 ± 0.05 V from that of the stack with no layer, for an unknown cause. So the zero of these shifts is unsure by about that much, and those from the blank were mostly more negative than the measured ones.", "threshold_shift_of_all_cells_V": {"mean": -0.905, "standard_error": 0.085, "cells": 127, "mean_from_the_stack_with_no_layer": -0.65}, "r2SCAN": {"vacuum_step_hafnia_less_silica_eV": 0.674, "slab_gap_eV": 3.219, "highest_filled_state_shares": {"O": 0.95, "Si": 0.0, "Hf": 0.04, "Sr": 0.01, "Dy": 0.01}, "lowest_empty_state_shares": {"O": 0.67, "Si": 0.31, "Hf": 0.0, "Sr": 0.01, "Dy": 0.01}, "threshold_shift_V": -1.422, "largest_force_left_eV_per_angstrom": 0.08, "dopants": {"Dy": {"effective_coordination_number": 4.72, "oxygen_bond_angstrom": 2.225, "share_of_its_oxygens_on_Si": 0.47, "share_of_its_oxygens_on_Hf": 0.47}, "Sr": {"effective_coordination_number": 5.47, "oxygen_bond_angstrom": 2.521, "share_of_its_oxygens_on_Si": 0.29, "share_of_its_oxygens_on_Hf": 0.71}}, "Si_O_Si_bridges": 42, "oxygens_on_one_Si": 11, "O_O_bonds": 0}, "structure_from_the_learned_potentials": {"cell_angstrom": [10.5, 10.5, 29.0], "elements": "O Si Si O Si Si O O O O O O O O Si Si O Si O O Si O Si O O O O O O O O O Si Si Si Si O Si O O O O O O O O O Si Si Si O O Si O Si Si Si O O Si O Si O O O O O O O O Si O O O O Hf O Hf Hf O O Hf O O Hf O O O O O O O O O Hf O O O O Hf Hf O Hf Hf Hf O O Hf O Hf O O Hf Hf Hf O Hf O Hf Hf O Hf O O O O O O O O O O O O Hf O O Hf O O Hf Hf O O O Sr O O O O O Sr Dy Dy Sr O Dy Sr O O Dy O", "tags": "001111010100100111101010100001111000001110011111100001000101111000001001212112212111211222221112121212211222212222211212111111122121111222211212111111111111111111", "positions_angstrom": [[3.792, 8.636, 7.765], [7.759, 6.128, 6.032], [8.764, 0.975, 8.83], [8.701, 7.946, 14.552], [10.2, 8.862, 8.793], [0.742, 8.301, 11.529], [2.529, 9.743, 5.836], [4.324, 4.959, 9.947], [0.84, 8.974, 7.639], [9.592, 7.421, 8.846], [9.82, 1.981, 8.167], [0.315, 0.647, 6.147], [0.229, 9.207, 10.277], [5.934, 2.507, 5.741], [5.158, 8.145, 8.506], [2.971, 2.923, 11.734], [9.247, 4.682, 12.681], [3.147, 1.047, 9.237], [6.472, 4.955, 11.673], [5.305, 6.587, 8.124], [5.46, 4.141, 10.818], [7.894, 6.068, 7.643], [7.533, 7.259, 13.645], [7.062, 10.428, 5.696], [7.419, 2.15, 12.422], [6.581, 5.103, 5.584], [7.075, 1.338, 7.893], [5.059, 8.904, 5.458], [7.426, 7.683, 5.623], [4.878, 8.312, 10.089], [4.208, 9.319, 12.514], [4.166, 6.758, 13.136], [9.205, 5.902, 11.659], [0.003, 4.905, 6.17], [1.467, 10.311, 6.92], [2.9, 5.617, 5.965], [6.392, 8.9, 7.763], [5.436, 4.038, 6.049], [2.352, 8.01, 11.26], [6.318, 8.302, 13.519], [6.244, 3.113, 9.775], [0.161, 3.307, 6.017], [8.515, 2.015, 5.844], [8.168, 7.041, 12.136], [0.2, 6.729, 11.62], [8.758, 1.346, 10.368], [2.697, 2.25, 10.222], [7.588, 0.884, 11.522], [5.983, 1.647, 9.238], [7.073, 1.446, 6.275], [10.377, 5.223, 7.769], [4.625, 1.343, 8.473], [3.629, 8.592, 6.129], [8.976, 5.306, 10.112], [6.535, 8.962, 6.124], [9.963, 1.967, 6.547], [4.356, 5.309, 8.388], [4.577, 3.189, 11.815], [9.2, 5.596, 5.449], [4.703, 8.198, 13.655], [3.211, 10.254, 10.184], [3.702, 8.968, 11.039], [9.02, 9.961, 8.428], [1.372, 5.433, 5.497], [4.016, 4.548, 5.378], [2.956, 5.472, 7.59], [5.168, 4.098, 7.664], [2.117, 0.875, 7.994], [6.394, 0.573, 10.377], [3.246, 7.139, 5.557], [9.157, 5.873, 8.622], [8.149, 10.113, 12.294], [4.335, 7.472, 23.622], [6.389, 4.698, 17.236], [0.838, 10.286, 23.578], [5.57, 1.243, 19.84], [4.302, 8.587, 19.964], [0.837, 3.666, 22.088], [4.338, 8.918, 22.1], [4.963, 6.237, 19.053], [6.089, 5.081, 21.606], [2.628, 7.555, 19.343], [2.478, 6.176, 17.994], [6.229, 2.51, 18.505], [4.336, 3.665, 22.09], [8.753, 10.437, 15.733], [0.766, 8.239, 19.976], [6.089, 10.331, 21.616], [0.836, 5.031, 23.562], [7.835, 10.285, 23.577], [7.839, 5.032, 23.563], [2.587, 5.08, 21.607], [7.962, 3.513, 20.018], [9.846, 3.166, 17.608], [2.566, 2.496, 19.335], [7.834, 2.228, 23.618], [2.549, 5.116, 14.988], [7.834, 7.472, 23.621], [0.792, 0.594, 16.617], [6.086, 6.327, 23.192], [9.327, 9.822, 13.878], [4.335, 2.226, 23.621], [0.837, 8.919, 22.103], [9.867, 1.879, 15.873], [9.652, 2.442, 19.397], [2.588, 2.551, 21.805], [9.587, 7.805, 21.811], [7.837, 8.918, 22.101], [9.586, 10.331, 21.621], [6.156, 7.884, 19.334], [6.086, 7.804, 21.81], [2.586, 10.332, 21.618], [9.586, 6.326, 23.193], [9.585, 1.084, 23.202], [2.586, 6.327, 23.192], [8.968, 0.758, 18.437], [9.427, 7.289, 19.521], [0.837, 2.228, 23.617], [7.709, 9.99, 17.415], [6.086, 1.08, 23.199], [9.436, 8.67, 17.95], [0.524, 10.042, 18.221], [10.102, 1.148, 13.951], [3.801, 0.915, 19.154], [7.556, 6.254, 19.306], [6.224, 10.17, 18.899], [6.569, 8.187, 17.369], [9.586, 2.552, 21.807], [4.341, 10.284, 23.574], [4.392, 3.414, 20.014], [4.338, 5.031, 23.563], [8.039, 2.931, 15.406], [5.1, 3.27, 15.079], [0.862, 3.6, 19.904], [6.394, 2.705, 16.465], [9.588, 5.08, 21.605], [6.085, 2.552, 21.806], [7.835, 3.667, 22.088], [2.587, 7.806, 21.81], [10.049, 6.03, 18.154], [6.216, 4.622, 19.235], [2.587, 1.082, 23.2], [7.918, 8.628, 20.074], [0.837, 7.472, 23.622], [4.218, 8.427, 15.162], [10.471, 2.694, 12.291], [2.261, 9.001, 18.033], [0.632, 3.31, 15.319], [6.303, 0.702, 16.479], [7.056, 5.94, 14.454], [2.487, 2.08, 13.006], [4.289, 9.921, 17.053], [2.784, 2.984, 15.069], [6.994, 3.942, 13.537], [4.435, 6.096, 16.305], [0.458, 8.998, 12.926], [1.009, 4.697, 17.257], [8.174, 6.365, 16.621], [2.632, 3.106, 17.47], [0.926, 1.119, 19.417], [2.243, 5.993, 13.038], [2.07, 4.269, 11.794]]}, "structure_after_r2SCAN": {"cell_angstrom": [10.5, 10.5, 29.0], "elements": "O Si Si O Si Si O O O O O O O O Si Si O Si O O Si O Si O O O O O O O O O Si Si Si Si O Si O O O O O O O O O Si Si Si O O Si O Si Si Si O O Si O Si O O O O O O O O Si O O O O Hf O Hf Hf O O Hf O O Hf O O O O O O O O O Hf O O O O Hf Hf O Hf Hf Hf O O Hf O Hf O O Hf Hf Hf O Hf O Hf Hf O Hf O O O O O O O O O O O O Hf O O Hf O O Hf Hf O O O Sr O O O O O Sr Dy Dy Sr O Dy Sr O O Dy O", "tags": "001111010100100111101010100001111000001110011111100001000101111000001001212112212111211222221112121212211222212222211212111111122121111222211212111111111111111111", "positions_angstrom": [[3.792, 8.636, 7.765], [7.759, 6.128, 6.032], [8.768, 0.972, 8.829], [8.686, 7.897, 14.394], [10.19, 8.863, 8.787], [0.782, 8.199, 11.439], [2.529, 9.743, 5.836], [4.333, 4.95, 9.936], [0.84, 8.974, 7.639], [9.579, 7.422, 8.83], [9.82, 1.981, 8.167], [0.315, 0.647, 6.147], [0.205, 9.191, 10.277], [5.934, 2.507, 5.741], [5.158, 8.145, 8.506], [3.046, 2.9, 11.691], [9.22, 4.711, 12.665], [3.152, 1.066, 9.224], [6.53, 4.958, 11.576], [5.305, 6.587, 8.124], [5.5, 4.133, 10.765], [7.894, 6.068, 7.643], [7.495, 7.262, 13.49], [7.062, 10.428, 5.696], [7.369, 2.073, 12.399], [6.581, 5.103, 5.584], [7.075, 1.338, 7.893], [5.059, 8.904, 5.458], [7.426, 7.683, 5.623], [4.898, 8.338, 10.078], [4.11, 9.294, 12.475], [4.145, 6.711, 12.975], [9.188, 5.881, 11.592], [0.003, 4.905, 6.17], [1.467, 10.311, 6.92], [2.9, 5.617, 5.965], [6.392, 8.9, 7.763], [5.436, 4.038, 6.049], [2.365, 7.947, 11.066], [6.28, 8.299, 13.33], [6.277, 3.106, 9.717], [0.161, 3.307, 6.017], [8.515, 2.015, 5.844], [8.161, 7.052, 11.988], [0.203, 6.647, 11.48], [8.755, 1.331, 10.356], [2.726, 2.309, 10.157], [7.602, 0.824, 11.503], [5.986, 1.628, 9.242], [7.073, 1.446, 6.275], [10.377, 5.223, 7.769], [4.625, 1.343, 8.473], [3.629, 8.592, 6.129], [8.964, 5.244, 10.07], [6.535, 8.962, 6.124], [9.963, 1.967, 6.547], [4.356, 5.309, 8.388], [4.653, 3.151, 11.752], [9.2, 5.596, 5.449], [4.68, 8.138, 13.537], [3.199, 10.275, 10.164], [3.673, 8.96, 10.98], [9.024, 9.965, 8.397], [1.372, 5.433, 5.497], [4.016, 4.548, 5.378], [2.956, 5.472, 7.59], [5.168, 4.098, 7.664], [2.117, 0.875, 7.994], [6.396, 0.536, 10.351], [3.246, 7.139, 5.557], [9.157, 5.873, 8.622], [8.193, 10.023, 12.193], [4.508, 7.461, 23.317], [6.555, 4.618, 16.989], [1.011, 10.275, 23.272], [5.709, 1.196, 19.587], [4.467, 8.56, 19.666], [1.01, 3.655, 21.782], [4.511, 8.907, 21.795], [5.155, 6.185, 18.765], [6.262, 5.07, 21.301], [2.774, 7.554, 19.108], [2.632, 6.121, 17.83], [6.44, 2.435, 18.28], [4.509, 3.654, 21.785], [8.905, 10.395, 15.536], [0.912, 8.264, 19.687], [6.262, 10.32, 21.311], [1.009, 5.021, 23.258], [8.008, 10.274, 23.272], [8.012, 5.022, 23.258], [2.76, 5.069, 21.302], [8.157, 3.504, 19.718], [10.062, 3.144, 17.327], [2.722, 2.468, 19.079], [8.007, 2.217, 23.313], [2.583, 5.072, 14.973], [8.007, 7.462, 23.316], [0.992, 0.568, 16.345], [6.259, 6.317, 22.888], [9.438, 9.738, 13.729], [4.508, 2.215, 23.316], [1.01, 8.908, 21.798], [9.999, 1.81, 15.674], [9.84, 2.426, 19.12], [2.761, 2.54, 21.5], [9.76, 7.794, 21.506], [8.01, 8.908, 21.796], [9.759, 10.321, 21.316], [6.317, 7.825, 19.08], [6.259, 7.794, 21.505], [2.759, 10.321, 21.313], [9.759, 6.315, 22.888], [9.758, 1.073, 22.897], [2.759, 6.316, 22.888], [9.152, 0.758, 18.135], [9.59, 7.268, 19.242], [1.01, 2.217, 23.312], [7.879, 9.917, 17.228], [6.259, 1.069, 22.894], [9.614, 8.645, 17.654], [0.698, 10.008, 17.952], [10.195, 1.034, 13.724], [3.954, 0.892, 18.86], [7.741, 6.224, 19.049], [6.358, 10.139, 18.632], [6.731, 8.126, 17.122], [9.759, 2.542, 21.502], [4.514, 10.273, 23.269], [4.558, 3.39, 19.708], [4.511, 5.02, 23.258], [8.168, 2.87, 15.203], [5.197, 3.212, 14.909], [1.034, 3.59, 19.61], [6.531, 2.6, 16.253], [9.76, 5.069, 21.3], [6.258, 2.541, 21.501], [8.008, 3.656, 21.783], [2.76, 7.795, 21.505], [10.22, 6.038, 17.852], [6.398, 4.565, 18.977], [2.76, 1.072, 22.895], [8.096, 8.64, 19.743], [1.01, 7.461, 23.316], [4.226, 8.303, 15.051], [10.598, 2.792, 12.392], [2.418, 8.963, 17.759], [0.714, 3.225, 14.934], [6.467, 0.617, 16.218], [6.989, 5.956, 14.294], [2.589, 1.963, 12.887], [4.445, 9.895, 16.837], [2.891, 2.89, 14.934], [7.008, 3.922, 13.446], [4.591, 6.02, 16.177], [0.592, 8.779, 12.905], [1.187, 4.71, 16.986], [8.289, 6.286, 16.395], [2.752, 3.048, 17.2], [1.095, 1.097, 19.136], [2.215, 6.004, 13.09], [2.179, 4.263, 11.864]]}, "notes_on_the_results": {"known_limit": "Where our DFT code holds a lanthanide's 4f shell in the core, it uses pslibrary's PAW files with an added f projector. That projector was set by agreement with VASP, so a repeat in VASP isn't wholly independent. "}, "run_times": ["melt and quench of 2 cells with the learned potential PET-MAD, 64 runs (162 atoms): 2,756 to 5,917 s each on 4 vCPUs (AMD EPYC, Intel Xeon).", "r²SCAN relaxation in our DFT code, 128 runs (162 atoms): 117 to 657 s each on 16 vCPUs (AMD EPYC, Intel Xeon).", "HSE06 single point in our DFT code, 3 runs (162 atoms): 577 to 1,061 s each on 16 vCPUs (AMD EPYC, Intel Xeon)."]}